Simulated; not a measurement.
{"formula": "Ba2HgS5", "space_group": "Pnma", "property": "relaxed structure and ground state", "method": {"name": "BLYP", "program": "dft", "in_general": "The crystal is relaxed with density functional theory in a plane-wave PAW code, using BLYP, a GGA functional, with spin. DFT starts from a learned potential's guess (PET-MAD or PET-OMat) where that lies near the starting structure, and from the starting structure too where the guess goes far. A few collinear magnetic orders are tried wherever a moment survives, and the relaxation keeps the starting symmetry unless such an order lowers it. All this is at 0 K, for perfectly ordered crystals, without zero-point energy, spin–orbit coupling, a Hubbard U or long-range dispersion forces."}, "structure": {"cell": {"a": 12.468, "b": 9.074, "c": 8.714}, "sites": [["Ba", "8d", 0.1909, 0.0056, 0.1444], ["Hg", "4c", 0.4914, 0.25, 0.9864], ["S", "4c", 0.1769, 0.25, 0.4438], ["S", "4c", 0.3059, 0.25, 0.9088], ["S", "4c", 0.4727, 0.25, 0.4333], ["S", "8d", 0.0676, 0.5549, 0.8113]], "relaxed_in": "BLYP", "starting_structure": "a measured one from the Crystallography Open Database", "before_relaxation": {"space_group": "Pnma", "cell": {"a": 12.19, "b": 8.677, "c": 8.371}, "sites": [["Ba", "8d", 0.1895, 0.0067, 0.1435], ["Hg", "4c", 0.491, 0.25, 0.9878], ["S", "4c", 0.177, 0.25, 0.4436], ["S", "4c", 0.3062, 0.25, 0.9091], ["S", "4c", 0.4736, 0.25, 0.4327], ["S", "8d", 0.0674, 0.5513, 0.8046]]}}, "values": {"volume_Å3_per_atom": 30.81, "density_g_per_cm3": 4.28, "formation_energy_eV_per_atom": -1.165, "band_gap_eV": 1.55, "least_direct_gap_eV": 1.55, "magnetic_order": "none"}, "measured": ["Measured at an unlisted temperature: a = 12.190 Å, b = 8.677 Å and c = 8.371 Å (Islam et al., Inorganic Chemistry, 2014; COD 4338118). The relaxed volume is 11.3% larger. In the measured cell, the relaxed fractional coordinates put every atom within 0.07 Å of its measured place."], "notes_on_the_results": {"notes": ["Relaxed Ba₂HgS₅: space group Pnma, 32 atoms in the primitive cell, 30.81 Å³ per atom, 4.28 g/cm³", "Neighbours: Ba has 9 S at 3.27 to 3.59 Å. Hg has 2 S at 2.39 and 2.41 Å (178° apart) [2 more S at 3.42 Å]. S1 has 1 Hg at 2.39 Å and 4 Ba (2 at 3.34 and 2 at 3.43 Å). S2 has 1 Hg at 2.41 Å and 4 Ba (2 at 3.27 and 2 at 3.35 Å). S3 has 2 S at 2.13 Å (113° apart) and 4 Ba (2 at 3.57 and 2 at 3.59 Å). S4 has 1 S at 2.13 Å and 3 Ba (1 at 3.28, 1 at 3.33 and 1 at 3.37 Å).", "Formation energy: −1.165 eV per atom, from bcc Ba (space group Im-3m), solid Hg (space group R-3m) and orthorhombic S₈ (space group Fddd).", "Magnetism: no moments survive from a start with parallel spins.", "Band gap (BLYP): 1.55 eV, direct, at a point near k = (0, 0, 0.42). Here k is in the reciprocal axes of the conventional cell."]}, "run_times": {"this_calculation": ["The learned potential PET-MAD, first guess at the structure, which DFT may not use (32 atoms): 11 s on 4 vCPUs (AMD EPYC).", "BLYP single point, 2 runs (32 atoms): 44 s (36 k-points) and 93 s (18 k-points, spin-polarised) on 4 vCPUs (Intel Xeon).", "BLYP relaxation (32 atoms, 18 k-points, 7 steps): 21 s on 16 vCPUs (Intel Xeon).", "BLYP single point with band energies (32 atoms, 12 k-points, bands at 48 k-points): 20 s on 16 vCPUs (AMD EPYC).", "BLYP single point with band energies, 2 runs (32 atoms, 12 k-points): 36 s (bands at 4 k-points) and 38 s (bands at 7 k-points) on 4 vCPUs (Intel Xeon).", "Together these used 26 vCPU-minutes."]}}